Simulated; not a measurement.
{"property": "binding energies and charge levels of a defect pair", "host": "β-Ga₂O₃", "formula": "Ga2O3", "space_group": "C2/m", "defect": "Fe on a site of Ga next to Hf on a site of Ga", "symbol": "Fe_Ga–Hf_Ga", "method": "The defects' values and the gaps are calculated by DFT, and not measured. The main ones are the hybrid HSE06's, with PBE0's and r²SCAN's beside them where those were obtained. The program is the DFT code, a plane-wave PAW code, at 420 eV, with one mean-value k-point in each supercell. In every functional the cell is held at r²SCAN's lattice, and the host's sites and the distances between them are r²SCAN's. At each charge r²SCAN relaxed many starts in the small cell (sites, bonds made or broken, spins and random moves), and the best of those in the main cell. HSE06 then relaxed the best few at the charges that might be stable, with further starts where a carrier might settle on one atom. PBE0, whose gap is wider, relaxed HSE06's lowest states again. Charged cells have Kumagai and Oba's correction (Phys. Rev. B 89, 195205), by our own code, with the static permittivity. Band edges are the perfect crystal's in the same functional, a hybrid's from a coarse mesh plus r²SCAN's change to a fine one, and they aren't shifted to the measured gap. As a check of the size, r²SCAN's lowest structures were relaxed again in the large cell. There is no spin–orbit coupling, dispersion term or vibrational energy. Each run's spin is collinear and fixed. Open shells with no net spin were tried only on dangling bonds in a covalent crystal, or where some moments had turned over by themselves. Holes on separate anions were mostly tried only with parallel spins, so their net spin is undecided.", "known_error": "Against 60 measured levels of pairs, most of them in Si and none a deep one in an oxide, this method's HSE06 missed by 0.09 eV on average and by at most 0.42, so close levels or spins may be in the wrong order, and 14 of the 60 came out metastable or at or beyond a band's edge. Against 18 measured binding energies HSE06 missed by 0.21 eV on average and by at most 0.74, nearly always binding too strongly. Other functionals' values weren't checked against measurements. Levels in wide-gap oxides and nitrides are probably less sure, since they move with the share of exact exchange. The large cell moved about 95% of r²SCAN's levels and bindings by 0.09 eV or less, though it tends to move a layered host's further. Searching 61 defects again, with three times the random moves, found a lower state in HSE06 for 5 of them, by 0.2 to 0.5 eV, and at 7 of 183 stable charges.", "definitions": "The two parts are nearest neighbours of their kinds of site, and an interstitial lies beside its partner or on an atom beside it. A binding energy is the separate parts' energy less the pair's, so it's positive where they attract. At a fixed charge the parts share it in the cheapest way that their counted states allow, which may leave a hole (h⁺) or an electron (e⁻) to the crystal. At a given Fermi level each has its own stable charge, and electrons come and go at that level. A neutral defect is the lowest of its neutral state and its charged ones with their carriers given to the crystal, at the band's edge or self-trapped. Each charge has the lowest sites, shape and spin that were found for it, so a level may join states on unlike sites. Levels are thermodynamic. Stable charges, structures and unlabelled values are HSE06's. A level at or just beyond an edge is of a localised state, and may lie inside the real gap, above all where HSE06's is too narrow. Another functional's values are for the same charges, from its own valence band, and may lie outside its own gap. They're left out where no such state was obtained in it, or its lowest isn't counted. A state isn't counted if a carrier has over 30% of its weight spread on the far half of the atoms, so shallow, hydrogen-like levels are missing, and such a donor or acceptor shows as charged across the gap. Nor is one in which the host breaks down at an extreme charge, by joining its anions with more holes than the parts bring or by further atoms leaving their sites, though most that have a milder charge's shape do count, as do most pairs with v_O at +2. Such states weren't searched in full. A state's energy is its cell's less the perfect cell's, with its electrons exchanged at the valence band's top and no reservoir for its atoms. Its nearest atoms are in Å from its middle. An atom's moment is the spin in its share of the cell, which can be a neighbour's dangling bond's. A small v is a vacancy.", "notes_with_values_in_HSE06_unless_they_name_another_method": ["Some of these results are doubtful; see the notes after them."], "band_gap_eV": {"HSE06": 4.18, "PBE0": 4.9, "r2SCAN": 3.03}, "binding_energies": {"at_fixed_charge": [{"reaction": "Fe_Ga(0) + Hf_Ga(+1) → Fe_Ga–Hf_Ga(+1)", "binding_eV": {"HSE06": 0.05, "PBE0": 0.05, "r2SCAN": 0.06, "r2SCAN_in_the_large_cell": 0.06}}, {"reaction": "Fe_Ga(-1) + Hf_Ga(+1) → Fe_Ga–Hf_Ga(0)", "binding_eV": {"HSE06": 0.62, "PBE0": 0.62, "r2SCAN": 0.63, "r2SCAN_in_the_large_cell": 0.61}}], "by_fermi_level_in_HSE06": [{"fermi_level": "the host's own trapped hole's", "reaction": "Fe_Ga(+1) + Hf_Ga(+1) + e⁻ → Fe_Ga–Hf_Ga(+1)", "binding_eV": {"HSE06": -0.35}}, {"fermi_level": "mid-gap", "reaction": "Fe_Ga(0) + Hf_Ga(+1) → Fe_Ga–Hf_Ga(+1)", "binding_eV": {"HSE06": 0.05}}, {"fermi_level": "the conduction band's bottom", "reaction": "Fe_Ga(-1) + Hf_Ga(+1) → Fe_Ga–Hf_Ga(0)", "binding_eV": {"HSE06": 0.62}}], "between_neutral_defects_in_HSE06": {"binding_eV": {"HSE06": 1.01}, "with_their_carriers_in_the_crystal": ["Hf_Ga(+1)"]}}, "stable_charges_in_HSE06": [1, 0], "charge_transition_levels": [{"transition": "(+1/0)", "above_valence_band_eV": {"HSE06": 3.23, "PBE0": 3.6, "r2SCAN": 2.63, "r2SCAN_in_the_large_cell": 2.63}, "below_conduction_band_in_HSE06_eV": 0.96}], "parts_alone": {"Fe_Ga": {"stable_charges_in_HSE06": [1, 0, -1], "charge_transition_levels": [{"transition": "(+1/0)", "above_valence_band_eV": {"HSE06": 0.64, "PBE0": 1.02, "r2SCAN": 0.58, "r2SCAN_in_the_large_cell": 0.58}, "below_conduction_band_in_HSE06_eV": 3.54}, {"transition": "(0/-1)", "above_valence_band_eV": {"HSE06": 3.79, "PBE0": 4.17, "r2SCAN": 3.19, "r2SCAN_in_the_large_cell": 3.18}, "below_conduction_band_in_HSE06_eV": 0.39}]}, "Hf_Ga": {"stable_charges_in_HSE06": [1], "charge_transition_levels": []}}, "states": [{"method": "HSE06", "charge": 1, "stable_for_fermi_levels_eV": [0.0, 3.23], "net_spin_μB": 5, "structure": "One Fe lies on a 6-fold site of Ga, with 6 O at 1.92 to 2.18 Å. One Hf lies on a 6-fold site of Ga, with 6 O at 2.01 to 2.15 Å. Those two atoms are 3.13 Å apart. Its largest moments, in μB, are 4.29 on Fe, 0.16 on O, 0.11 on O and 0.11 on O.", "energy_eV": {"HSE06": -12640.335}, "of_which_Kumagai_Oba_correction_eV": 0.331, "nearest_atoms": ["Fe 0.00 -1.56 0.02", "Hf 0.00 1.56 -0.02", "O 0.36 -3.05 -1.15", "O -1.93 -1.46 -0.32", "O 0.37 -0.02 -1.21", "O 0.35 3.17 -1.19", "O -2.01 1.56 -0.33", "O 1.92 -1.46 0.73", "O -0.14 -3.02 1.45", "O 1.97 1.57 0.71", "O -0.14 0.05 1.48", "O -0.15 3.12 1.47"], "next_state_found": {"method": "HSE06", "higher_by_eV": {"HSE06": 0.25}, "net_spin_μB": 5, "structure": "One Fe lies on a 4-fold site of Ga, with 4 O at 1.84 to 1.92 Å. One Hf lies on a 6-fold site of Ga, with 6 O at 2.01 to 2.15 Å. Those two atoms are 3.52 Å apart. Its largest moments, in μB, are 4.21 on Fe, 0.20 on O, 0.19 on O, 0.18 on O and 0.13 on O."}}, {"method": "HSE06", "charge": 0, "stable_for_fermi_levels_eV": [3.23, 4.18], "net_spin_μB": 4, "structure": "One Fe lies on a 6-fold site of Ga, with 6 O at 2.00 to 2.25 Å. One Hf lies on a 6-fold site of Ga, with 6 O at 1.96 to 2.20 Å. Those two atoms are 3.02 Å apart. Its largest moments, in μB, are 3.68 on Fe.", "energy_eV": {"HSE06": -12637.11}, "of_which_Kumagai_Oba_correction_eV": 0, "nearest_atoms": ["Fe 0.00 -1.51 0.02", "Hf 0.00 1.51 -0.02", "O 0.45 0.10 -1.31", "O -1.97 -1.45 -0.35", "O -2.01 1.56 -0.35", "O 0.43 -3.11 -1.18", "O 0.34 3.17 -1.19", "O -0.13 0.14 1.55", "O 1.95 -1.45 0.77", "O 1.99 1.60 0.71", "O -0.13 -3.11 1.48", "O -0.14 3.15 1.45"], "next_state_found": {"method": "HSE06", "higher_by_eV": {"HSE06": 0.15}, "net_spin_μB": 4, "structure": "One Fe lies on a 6-fold site of Ga, with 6 O at 1.98 to 2.27 Å. One Hf lies on a 6-fold site of Ga, with 6 O at 2.02 to 2.16 Å. Those two atoms are 3.18 Å apart. Its largest moments, in μB, are 3.68 on Fe."}}], "search": {"charges_tried": [-1, 0, 1, 2, 3, 4], "r2SCAN_relaxations_in_the_small_cell": 395, "r2SCAN_relaxations_in_the_main_cell": 29, "HSE06_relaxations": 13}, "host_crystal": {"lattice": "relaxed in r²SCAN", "primitive_cell_Å": ["0.0000 3.0389 0.0000", "-1.3883 0.0000 5.6397", "6.1273 -1.5195 0.0024"], "atoms_Å": ["Ga 0.7000 0.0000 1.6630", "Ga 4.0390 1.5195 3.9792", "Ga 3.9246 0.0000 1.0480", "Ga 0.8144 1.5195 4.5941", "O 1.1667 0.0000 3.4363", "O 3.5723 1.5195 2.2059", "O 2.0360 0.0000 0.3591", "O 2.7030 1.5195 5.2830", "O 5.0319 0.0000 4.2674", "O -0.2929 1.5195 1.3748"], "static_permittivity_in_r2SCAN_xx_yy_zz": [10.2, 10.4, 12.2], "supercells": {"small": {"atoms": 80, "nearest_image_Å": 9.5}, "main": {"atoms": 170, "nearest_image_Å": 12.6, "matrix": [[-2, -2, -1], [-4, 1, 0], [1, -1, -2]], "k_point": [0.23, -0.188, -0.083]}, "large": {"atoms": 340, "nearest_image_Å": 16.3}}}, "notes_on_the_results": {"notes_with_values_in_HSE06_unless_they_name_another_method": ["Fe_Ga(+1) has another spin within 0.1 eV, so its spin is undecided.", "In HSE06 the host traps a hole by itself, 0.24 eV from the band's edge, so a further one that a defect holds no more than 0.05 eV deeper isn't counted."]}, "run_times": ["search of many r²SCAN relaxations, four at a time, in the small cell, 9 runs (80 atoms): 868 to 4,143 s each on 16 vCPUs (AMD EPYC).", "r²SCAN relaxation, in the main cell, 30 runs: 52 to 440 s each on 8 vCPUs (AMD EPYC, Intel Xeon).", "HSE06 band edges, in the primitive cell (10 atoms): 16 s on 32 vCPUs (AMD EPYC).", "r²SCAN band edges, in the primitive cell, 2 runs (10 atoms): 4 to 44 s each on 32 vCPUs (AMD EPYC).", "HSE06 relaxation, in the main cell, 14 runs: 7 to 24 s each on one H100.", "r²SCAN relaxation, in the large cell: 58 s on 32 vCPUs (AMD EPYC).", "r²SCAN relaxation, in the large cell, 4 runs: 9 to 13 s each on one H100.", "PBE0 relaxation, in the main cell, 5 runs: 7 to 13 s each on one H100.", "PBE0 band edges, in the primitive cell (10 atoms): 13 s on 32 vCPUs (AMD EPYC)."]}